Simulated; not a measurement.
{"formula": "NiIrF6", "space_group": "R-3", "property": "electric field gradients and quadrupole couplings", "method": {"name": "r²SCAN+U (U = 2.4 eV on Ni)", "program": "our DFT code", "known_error": "These runs use our DFT code's usual PAW data, as the ground state did."}, "notes": ["The gradients are for atoms at rest. Vzz is the tensor's principal value of largest size. A coupling is the size of eQVzz/h, for the isotope's tabulated quadrupole moment Q (Stone, IAEA, INDC(NDS)-0833, 2021).", "Spin–orbit coupling is left out, which can move the gradients at and beside Ir. In our tests it moved some heavy elements' by next to nothing, and Bi's in Bi₂Se₃ by over half.", "The gradients are those of the magnetic state, whose order, uneven filling of the orbitals or slight distortion can give a site a gradient or an asymmetry that the structure's symmetry forbids. Where it makes a site's atoms differ, the largest is given. An NQR line leaves out the hyperfine field of that order, which would split it.", "The gradient at Ir depends on how its open d shell is filled, which spin–orbit coupling, left out here, can change. In our tests on four salts of Fe with nearly degenerate d orbitals, the splittings were mostly 1.6 to 3 times too large.", "The remaining notes are on the crystal's structure and ground state.", "r²SCAN+U can choose the wrong magnetic order, or give one to a crystal that really has none."], "caution": "The crystal's structure or ground state is in some doubt; see the notes after the results.", "structure": {"cell": {"a": 4.957, "c": 13.666}, "sites": [["Ni", "3a", 0, 0, 0], ["Ir", "3b", 0, 0, 0.5], ["F", "18f", 0.0082, 0.3559, 0.2499]], "relaxed_in": "r²SCAN+U (U = 2.4 eV on Ni)", "starting_structure": "a calculated one, made by putting other elements into a structure from the Materials Project or the Crystallography Open Database and relaxing it with the learned potential PET-OMat"}, "values": {"sites": {"Ni": {"Vzz_1e21_V_per_m2": -0.046, "asymmetry": 0.0, "isotope": "61Ni", "quadrupole_coupling_size_MHz": 0.181, "highest_NQR_line_MHz": 0.09}, "Ir": {"Vzz_1e21_V_per_m2": 44.1, "asymmetry": 0.0, "Vzz_axis": "along c", "isotope": "191Ir", "quadrupole_coupling_size_MHz": 869, "highest_NQR_line_MHz": 435}, "F": {"Vzz_1e21_V_per_m2": 18.2, "asymmetry": 0.12}}}, "ground_state": {"method": "r²SCAN+U", "program": "our DFT code", "energy_above_hull_meV_per_atom": 0, "magnetic_order": "ferromagnetic"}, "notes_on_the_results": {"notes": ["By Löwdin's projections in our DFT code, Ir's d orbitals hold 6.69 electrons, and dxy + dx²−y² − (dxz + dyz)/2 − dz² is +0.58, with z along the axis of Vzz. These counts move charge from anions to cations, so they compare only between sites with like neighbours, and to about 0.03 electron. A positive imbalance makes Vzz more positive, but uneven p orbitals, which aren't counted, often outweigh it.", "The gradient at Ir is less sure than the known error says.", "The gradient at Ni is less sure than the known error says. In our repeats of gradients over 0.3 × 10²¹ V/m² that passed our other checks, our DFT code's and VASP's sizes differed by over a quarter at 17 of 48 sites of Ni, against 4% of the sites of most other elements.", "The remaining notes are on the crystal's structure and ground state.", "The crystal has moments on Ir, which has no U, and in our tests on such compounds the gap in r²SCAN+U was typically a third of HSE06's.", "The ground state leaves out spin–orbit coupling, which is strong on Ir, and can change or remove the moments, and with them the order and any gap.", "A further run with spin–orbit coupling ended with markedly other moments than the ground state's, which may or may not be the coupling's doing."]}, "run_times": {"this_property": ["Our DFT code, r²SCAN+U single point with electric field gradients (8 atoms, 8×8×8 k-mesh, spin-polarised): 36 s on 4 vCPUs (Intel Xeon).", "Our DFT code, r²SCAN+U single point (8 atoms, 8×8×8 k-mesh, spin-polarised): 46 s on 4 vCPUs (AMD EPYC).", "Together these used 5.5 vCPU-minutes."]}}